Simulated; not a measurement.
{"formula": "Ti4Ni3Ir", "space_group": "R-3m", "property": "magnetic moments under pressure", "method": {"name": "r²SCAN, from cells of slightly less and more volume with the shape and atoms relaxed, at 0 K", "program": "dft", "known_error": "In our tests of r²SCAN on three strongly magnetic metals, the net moment's fall with pressure was within 12% of the measured one in two of them, but three times too small in YFe₂, and in 29 crystals whose d ln m/d ln V was 1 or more, another meta-GGA found no magnetic order in half, and typically differed by a factor of two in the rest."}, "notes": ["The values leave out spin–orbit coupling."], "caution": "Some of these results are doubtful; see the notes after them.", "values": {"log_moment_slope_with_log_volume": 5.83, "hydrostatic_bulk_modulus_GPa": 182}, "structure": {"cell": {"a": 4.267, "c": 20.974}, "sites": [["Ti", "6c", 0, 0, 0.1197], ["Ti", "6c", 0, 0, 0.3699], ["Ni", "3a", 0, 0, 0], ["Ni", "6c", 0, 0, 0.2403], ["Ir", "3b", 0, 0, 0.5]], "relaxed_in": "r²SCAN", "starting_structure": "a calculated one from the Alexandria database"}, "ground_state": {"method": "r²SCAN", "program": "dft", "energy_above_hull_meV_per_atom": 43, "magnetic_order": "antiferromagnetic", "kind_of_order_is_decided_in_this_method": false}, "notes_on_the_results": {"notes": ["With 2% less and more volume (steps of 0.02 in ln V), and the shape and atoms relaxed, in the same magnetic order, the pressure changes by +3.80 and −3.47 GPa, which is a bulk modulus of 182 GPa. Each 1% of volume changes a by 0.30% and c by 0.40%.", "The integral of the spin density's size, which is 0.29 μB per atom, changes by −11.01% when squeezed and by +12.33% when stretched, so d ln m/d ln V is 5.83.", "Its elastic constants didn't settle whether the structure is mechanically stable, and these results are for it with its symmetry kept.", "The remaining notes are on the crystal's structure and ground state.", "The magnetic order is undecided, since the lowest states are too close to rank with confidence. DFT often gives a metal weak moments that the real one lacks, so this one's may not be real."]}, "run_times": {"this_property": ["r²SCAN relaxation in a fixed cell, 5 runs (16 atoms, 432 k-points, spin-polarised): from 44 s (1 step) to 2.1 min (4 steps) on 16 vCPUs (Intel Xeon), summing to 7.1 min."]}}